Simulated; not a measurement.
{"formula": "FrCoCl3", "space_group": "P6_3/mmc", "property": "electric field gradients and quadrupole couplings", "method": {"name": "r²SCAN+U+rVV10 (U = 2.3 eV on Co)", "program": "dft", "known_error": "In our tests on 74 crystals, none a known magnet or with a U, 83 quadrupole couplings lay typically 10% from the measured ones, but small ones can be far off, and in four salts with nearly degenerate d orbitals Fe's Mössbauer splittings were mostly 1.6 to 3 times too large."}, "notes": ["The gradients are for atoms at rest. Vzz is the tensor's principal value of largest size. A coupling is the size of eQVzz/h, for the isotope's tabulated quadrupole moment Q (Stone, IAEA, INDC(NDS)-0833, 2021).", "We haven't compared a gradient at Fr with measurement, so the known error doesn't cover it.", "The gradients are those of the magnetic state, whose order, uneven filling of the orbitals or slight distortion can give a site a gradient or an asymmetry that the structure's symmetry forbids. Where it makes a site's atoms differ, the largest is given. An NQR line leaves out the hyperfine field of that order, which would split it.", "The values leave out spin–orbit coupling.", "The remaining notes are on the crystal's structure and ground state.", "Nearly all the compounds of Fr from which the hull is built are copies of like elements' compounds, so a missing competing phase is likelier than usual.", "In our tests on five chlorides and bromides, the gap in r²SCAN with a U was up to 1.5 eV too narrow.", "r²SCAN+U+rVV10 can choose the wrong magnetic order, or give one to a crystal that really has none."], "caution": "The crystal's structure or ground state is in some doubt; see the notes after the results.", "structure": {"cell": {"a": 7.268, "c": 5.97}, "sites": [["Fr", "2c", "1/3", "2/3", 0.25], ["Co", "2a", 0, 0, 0], ["Cl", "6h", 0.8448, 0.6896, 0.25]], "relaxed_in": "r²SCAN+U+rVV10 (U = 2.3 eV on Co)", "starting_structure": "a guess, made by putting other elements into another crystal's structure, with its cell estimated from like compounds, by learned potentials and a fit to DFT's volumes"}, "values": {"sites": {"Fr": {"Vzz_1e21_V_per_m2": 8.25, "asymmetry": 0.0}, "Co": {"Vzz_1e21_V_per_m2": 8.47, "asymmetry": 0.0, "isotope": "59Co", "quadrupole_coupling_size_MHz": 86.0, "highest_NQR_line_MHz": 18.4}, "Cl": {"Vzz_1e21_V_per_m2": -8.13, "asymmetry": 0.4, "Vzz_axis": "at right angles to c", "isotope": "35Cl", "quadrupole_coupling_size_MHz": 16.1, "highest_NQR_line_MHz": 8.24}}}, "ground_state": {"method": "r²SCAN+U+rVV10", "program": "dft", "energy_above_hull_meV_per_atom": 0, "magnetic_order": "antiferromagnetic"}, "notes_on_the_results": {"notes": ["By Löwdin's projections, Cl's p orbital along the axis of Vzz holds 1.96 electrons, and the two across it 1.85 each on average. These counts move charge from anions to cations, so they compare only between sites with like neighbours, and to about 0.03 electron. In our tests an imbalance of under 0.2 electron followed the gradient poorly.", "The remaining notes are on the crystal's structure and ground state.", "The electrons with a U may settle in several states, and this is the lowest that a search found in this cell."]}, "run_times": {"this_property": ["r²SCAN+U+rVV10 single point with electric field gradients (10 atoms, 175 k-points, spin-polarised): 13 s on 16 vCPUs (Intel Xeon).", "r²SCAN+U+rVV10 single point (10 atoms, 175 k-points, spin-polarised): 21 s on 16 vCPUs (Intel Xeon).", "Together these used 9.1 vCPU-minutes."]}}